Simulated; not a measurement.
{"formula": "PrP5", "space_group": "P2_1/m", "property": "band gap", "method": {"name": "HSE06, without phonons or spin–orbit coupling", "program": "our DFT code", "known_error": "In our tests on six semiconductors with 4f electrons in the core, HSE06's gap was narrower than the measured one, mostly an edge of absorption, by 0.35 eV on average and by up to 0.6."}, "notes": ["Real 4f levels can lie within the gap, and absorb light below it.", "Coordinates of k are in the reciprocal axes of the conventional cell.", "The remaining notes are on the crystal's structure and ground state.", "Pr is calculated as trivalent, with its 4f electrons held in the core, so their moment and levels are left out. Its PAW file is pslibrary's, regenerated with an added f projector that was set by agreement with VASP."], "structure": {"cell": {"a": 5.089, "b": 9.616, "c": 5.498, "beta": 102.16}, "sites": [["Pr", "2e", 0.0092, 0.25, 0.3495], ["P", "2e", 0.2954, 0.25, 0.9026], ["P", "4f", 0.2964, 0.5305, 0.4009], ["P", "4f", 0.3862, 0.5897, 0.0489]], "relaxed_in": "r²SCAN", "starting_structure": "a calculated one from the Materials Project"}, "values": {"band_gap_eV": 0.53, "gap_type": "indirect", "valence_top_at": "zone-boundary point k = (0.5, 0, 0)", "conduction_bottom_at": "zone-boundary point k = (0, 0, 0.5)", "least_direct_gap_eV": 1.44, "least_direct_gap_at": "zone-boundary point k = (0, 0, 0.5)"}, "ground_state": {"method": "r²SCAN", "program": "our DFT code", "energy_above_hull_meV_per_atom": 0, "band_gap_eV": 0.16, "magnetic_order_without_4f_moments": "none"}, "run_times": {"this_property": ["Our DFT code, HSE06 single point with band energies (12 atoms, 72 k-points, bands at 1 k-point): 91 s on 16 vCPUs (AMD EPYC)."]}}